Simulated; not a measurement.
{"material": "amorphous As₁₈S₈₂", "family": "selector and phase-change alloys", "design": {"base": "S", "second": "As", "second_percent": 18, "third": null, "third_percent": 0, "fourth": null, "fourth_percent": 0}, "nominal_atomic_percent": {"As": 18.0, "S": 82.0}, "method": "One cell of this glass, which learned potentials quenched from the melt and DFT then relaxed. One cell's values scatter about the glass's. The melts were cooled under a load, which was chosen to bring six trial glasses near their measured densities. So fast a quench leaves more disorder than a real glass has, and the composition may really crystallise or unmix. VASP then calculated the cells in r²SCAN+rVV10 at one k-point, without spin. A cell counts as relaxed if no force is over 0.15 eV/Å. A learned potential proposes how the ions follow a strain or a field, and directions in which it slides are pinned. That can leave one cell's modulus a fifth too high. The moduli are Voigt's averages, an upper bound. Neighbours are counted within 0.4 Å of the sum of their covalent radii but not across four-membered rings, and their means are over the atoms. The mean bond length averages each kind of bond's median. The formation energy is from the elements' crystals and molecules, whose runs had their own cutoff and k-meshes, with no correction. The electrons' responses are plain r²SCAN's. The spectrum is of independent electrons on a finer mesh, with the empty bands raised by HSE06's shift. Tauc's line is fitted where α is 100,000 to 400,000 per cm. The index is at 1550 nm, from that spectrum alone. The index leaves out the defects' absorption, below the Tauc gap or under 0.25 eV in r²SCAN. A nearly gapless cell's index can be a fifth from the others'.", "check_against_measurements": {"summary": "Against measurements on chalcogenide films and glasses, this method's mean error, and its root-mean-square error in a change, were: density 3% low and 4% (32 cases, and 1 with no value); Young's modulus 14% low and 20% (32 cases); index 7% high and 11% (18 cases); dielectric constant κ 4% high and 24% (8 cases, and 2 with no value); Tauc gap 22% low and 29% (27 cases). Over amorphous materials of all sorts, they were 1% high and 2% for 50 bond lengths, and 1% high and 13% for 53 coordination numbers. Between like materials the Tauc gap did no better than predicting no change. There were too few cases to judge dielectric constant κ. No formation energy or thermal conductivity was compared.", "properties": {"density": {"bar": "met", "least_change_taken_as_resolved": "10%"}, "Young's modulus": {"bar": "missed, with an error in a change of 20%, against a bar of 13% and 44% for predicting no change", "least_change_taken_as_resolved": "22%"}, "refractive index": {"bar": "missed, with an error in a change of 11%, against a bar of 3.5% and 22% for predicting no change", "least_change_taken_as_resolved": "13%"}, "mean bond length": {"bar": "missed, with an error in a change of 2.7% among films, against a bar of 2% and 22% for predicting no change", "least_change_taken_as_resolved": "4%"}, "mean coordination number": {"bar": "missed, with an error in a change of 13% (15% among films), against a bar of 10% and 69% for predicting no change", "least_change_taken_as_resolved": "17%"}}, "failed": {"Tauc gap, between like materials": "an error in a change of 29%, against a bar of 9% and 24% for predicting no change"}}, "atoms_in_the_cell": {"As": 18, "S": 82}, "density_g_per_cm3": 2.453, "youngs_modulus_gpa": 11.87, "mean_coordination": 2.16, "mean_bond_length_angstrom": 2.171, "formation_energy_ev_per_atom": 0.025, "static_dielectric_constant": 6.452, "refractive_index": 2.247, "tauc_gap_ev": 2.185, "bulk_modulus_gpa": 9.007, "shear_modulus_gpa": 4.635, "electronic_dielectric_constant": 5.025, "hse06_gap_between_levels_at_gamma_ev": 2.257, "failures": [], "structure_from_the_learned_potential": {"cubic_cell_side_angstrom": 13.865, "positions_angstrom": {"As": [[0.155, 1.005, 4.039], [11.704, 3.322, 3.635], [3.729, 12.58, 13.05], [8.549, 2.393, 0.827], [11.965, 6.366, 7.156], [7.509, 7.734, 6.126], [11.202, 13.162, 1.11], [12.127, 3.253, 7.899], [13.864, 13.754, 7.146], [4.201, 12.318, 6.509], [10.835, 9.315, 8.491], [5.794, 5.013, 6.442], [5.492, 0.032, 3.404], [8.144, 7.822, 11.665], [8.275, 11.517, 7.707], [5.429, 12.642, 9.498], [0.149, 11.81, 13.098], [4.892, 9.314, 4.955]], "S": [[10.162, 11.299, 0.167], [0.111, 3.517, 12.942], [6.52, 6.668, 0.955], [6.453, 1.269, 12.048], [9.87, 7.597, 5.512], [10.672, 4.575, 6.733], [9.657, 1.461, 6.938], [1.766, 13.116, 12.095], [7.096, 9.145, 4.411], [10.035, 1.705, 3.773], [6.255, 7.04, 10.668], [0.251, 7.526, 1.729], [2.604, 9.391, 8.093], [13.305, 2.826, 5.166], [3.461, 5.268, 8.73], [6.913, 3.424, 7.697], [3.568, 4.794, 11.954], [11.238, 9.735, 0.96], [5.858, 1.769, 10.296], [10.413, 13.492, 6.23], [2.528, 9.466, 2.588], [4.611, 9.304, 13.689], [11.041, 6.136, 1.255], [10.725, 7.136, 8.931], [7.614, 13.126, 9.141], [8.665, 2.082, 5.245], [1.658, 10.972, 8.979], [2.153, 1.789, 3.148], [6.119, 12.994, 5.366], [7.339, 9.954, 11.97], [3.776, 8.05, 3.336], [2.95, 12.581, 1.347], [7.64, 13.392, 2.73], [1.839, 1.745, 1.167], [4.511, 1.978, 13.388], [4.694, 3.594, 5.054], [1.361, 6.927, 0.087], [13.438, 5.053, 8.323], [11.214, 3.164, 10.023], [1.084, 7.97, 7.88], [6.514, 10.11, 13.817], [3.393, 2.63, 11.95], [4.228, 0.077, 8.082], [7.744, 0.22, 0.833], [7.942, 4.714, 8.896], [12.851, 5.956, 2.159], [6.764, 5.067, 10.582], [1.164, 8.272, 12.414], [12.835, 11.167, 11.184], [6.85, 3.501, 1.979], [0.112, 8.773, 4.809], [1.273, 3.727, 0.712], [5.315, 10.921, 7.967], [4.884, 7.772, 6.491], [10.439, 12.34, 7.89], [12.071, 9.375, 11.749], [1.767, 0.524, 6.008], [13.203, 0.568, 10.511], [1.472, 10.206, 4.197], [4.507, 12.0, 2.531], [10.634, 9.478, 2.828], [0.134, 11.533, 7.701], [5.862, 4.752, 0.691], [12.697, 12.015, 2.4], [8.059, 2.641, 12.533], [2.825, 3.971, 5.876], [13.425, 7.909, 11.183], [7.397, 5.715, 5.06], [11.252, 1.128, 10.086], [11.938, 3.522, 13.388], [2.322, 5.237, 10.428], [10.547, 9.383, 6.17], [1.21, 7.429, 5.905], [8.67, 9.722, 9.072], [8.246, 6.888, 13.739], [3.633, 10.422, 12.304], [12.625, 1.911, 2.198], [2.99, 3.421, 7.818], [12.83, 13.702, 13.539], [11.297, 5.43, 13.168], [0.588, 1.115, 9.002], [11.629, 11.186, 3.859]]}}, "structure_relaxed_by_dft": {"cubic_cell_side_angstrom": 13.911, "positions_angstrom": {"As": [[13.764, 1.554, 3.906], [11.748, 3.977, 3.966], [3.293, 12.463, 13.539], [8.417, 2.068, 0.843], [11.973, 6.159, 7.525], [8.077, 7.739, 4.95], [11.138, 13.274, 1.526], [11.784, 3.003, 7.997], [13.829, 13.815, 7.252], [3.436, 12.895, 6.387], [11.045, 9.291, 8.539], [5.903, 5.367, 6.043], [4.95, 0.152, 3.085], [8.235, 7.804, 11.85], [8.374, 11.368, 7.648], [5.407, 12.204, 9.273], [13.625, 11.871, 13.257], [5.953, 10.049, 5.731]], "S": [[10.055, 11.298, 0.95], [0.408, 3.221, 12.619], [6.465, 6.436, 0.807], [6.644, 1.131, 11.834], [10.269, 7.517, 5.528], [10.544, 4.538, 6.837], [9.414, 1.426, 6.805], [1.46, 13.022, 12.33], [7.652, 9.152, 3.489], [10.204, 2.239, 3.819], [6.305, 7.031, 10.961], [0.466, 7.894, 1.254], [2.207, 9.317, 8.388], [13.443, 3.305, 5.337], [3.598, 5.404, 8.552], [6.752, 3.847, 7.523], [3.721, 4.721, 11.733], [11.564, 9.932, 1.264], [6.137, 1.799, 10.116], [10.164, 13.569, 5.869], [3.17, 8.904, 3.729], [4.616, 9.262, 13.833], [11.549, 6.055, 0.816], [10.528, 7.172, 9.003], [7.444, 13.075, 8.752], [8.643, 2.303, 5.134], [1.285, 10.89, 9.208], [2.024, 1.93, 3.135], [5.139, 0.125, 5.371], [7.466, 9.95, 12.263], [4.367, 8.42, 5.31], [2.527, 11.932, 1.716], [7.201, 13.59, 2.906], [1.772, 1.552, 1.177], [4.399, 1.753, 12.998], [4.84, 3.764, 4.85], [1.558, 7.41, 13.464], [13.112, 4.702, 8.816], [10.542, 2.706, 9.913], [0.721, 7.803, 8.218], [6.529, 10.027, 0.143], [3.629, 2.587, 11.445], [3.997, 13.763, 8.364], [7.513, 13.84, 0.906], [7.916, 4.973, 8.79], [13.404, 6.158, 1.701], [6.98, 5.119, 10.615], [0.987, 8.697, 11.981], [12.358, 11.318, 11.391], [6.593, 3.222, 1.756], [0.24, 8.082, 4.935], [1.515, 3.496, 0.353], [5.098, 10.411, 7.979], [7.097, 8.396, 6.827], [10.422, 12.386, 7.471], [11.755, 9.46, 11.957], [1.783, 0.601, 6.16], [12.995, 0.504, 10.611], [1.456, 9.708, 4.501], [4.378, 11.889, 2.6], [11.556, 9.505, 3.213], [13.854, 11.621, 7.78], [5.92, 4.522, 0.323], [12.957, 12.384, 2.595], [8.217, 2.401, 12.561], [2.975, 4.066, 5.708], [13.122, 8.122, 11.139], [7.613, 5.601, 4.53], [11.037, 0.731, 9.984], [12.265, 3.323, 12.974], [2.491, 5.357, 10.269], [10.667, 9.376, 6.193], [1.218, 7.035, 6.398], [9.117, 10.145, 9.42], [8.307, 6.864, 0.035], [3.604, 10.422, 12.512], [12.669, 2.71, 2.276], [3.077, 3.548, 7.65], [12.476, 13.812, 13.716], [11.782, 5.29, 12.815], [0.415, 1.078, 9.164], [12.166, 11.392, 4.147]]}}, "run_times": ["melt and quench on a learned NEP in LAMMPS, and an anneal on PET-MAD-S 1.6, 6 runs (100 atoms): 1,095 to 1,455 s each on 4 vCPUs (AMD EPYC).", "r²SCAN+rVV10 relaxation in VASP, 6 runs (100 atoms): 422 to 1,596 s each on 16 vCPUs (AMD EPYC, Intel Xeon).", "r²SCAN response to a field in VASP, with no result: 66 s on 16 vCPUs (Intel Xeon).", "r²SCAN+rVV10 elastic constants in VASP, 6 runs (100 atoms): 971 to 1,699 s each on 16 vCPUs (AMD EPYC, Intel Xeon).", "HSE06 levels in VASP, 4 runs (100 atoms): 150 to 1,166 s each on 16 vCPUs (AMD EPYC, Intel Xeon).", "r²SCAN optical spectrum in VASP, 4 runs (100 atoms): 432 to 711 s each on 16 vCPUs (AMD EPYC).", "r²SCAN response to a field in VASP, 3 runs (100 atoms): 1,943 to 4,174 s each on 16 vCPUs (AMD EPYC, Intel Xeon).", "r²SCAN+rVV10 force constants in VASP, 2 runs (100 atoms): 482 to 685 s each on 16 vCPUs (AMD EPYC, Intel Xeon)."]}